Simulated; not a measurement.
{"formula": "LaAuSb", "space_group": "P3m1", "property": "orbital make-up of the electronic states", "method": {"name": "r²SCAN+rVV10, with Löwdin's projections of the states", "program": "our DFT code", "known_error": "In our tests on 61 crystals, our DFT code and VASP agreed within 0.05 eV on a centre and 1 point on a share nine times in ten, but another choice of orbitals often changes a share by 10 to 60% of itself, and typically moves a centre by 0.1 eV, or by 0.3 for an early metal's d and 0.7 for a metal's p."}, "notes": ["Our DFT code projects the states on free atoms' orbitals, made orthogonal by Löwdin's method, and our own script averages over energy, so counts and shares are approximate.", "A shell's centre is the mean energy of the middle 80% of its filled states, over all its element's atoms, and its marks are the means around their 10% and 90% points. Its count includes its share of the bonds, so a formally empty shell has one too.", "Energies are from the Fermi level, and states are counted down to −12 eV, or −17 for La 5d, Sb 5s and Sb 5p. A shell may have gaps between its marks, so its centre is a mean and needn't be a level. Weight in a distant band can pull a mark far out, and the centre too.", "Densities of states are of both spins, and are converged to about 5%, except beside narrow peaks and in dips. Those at the Fermi level are averaged over about 0.1 eV, so beside a steep edge they take in its tail.", "The rest of the states lies in shells that aren't named, such as most elements' outer s, or in no orbital, as between the atoms. Most metals' empty p shells aren't projected on, so their neighbours' counts and shares take in part of that weight.", "The d shell of La is wide enough to take in part of the neighbours' states, so its weight in the filled states and at the Fermi level can be too high.", "The f shell of La is empty in the free atom, so its count is mixed in from other states, and its weight in the filled states and at the Fermi level depends much on the projection.", "These states are calculated without spin–orbit coupling, which would split Au 5d and Sb 5p."], "values": {"filled_shells": {"La 5d": {"electrons_per_atom": 2.2, "centre_eV": -2.57, "lower_mark_eV": -7.4, "upper_mark_eV": -0.2}, "La 4f": {"electrons_per_atom": 0.2, "centre_eV": -2.2, "lower_mark_eV": -5.6, "upper_mark_eV": -0.2}, "Au 5d": {"electrons_per_atom": 9.6, "centre_eV": -5.27, "lower_mark_eV": -6.2, "upper_mark_eV": -4.0}, "Sb 5s": {"electrons_per_atom": 1.6, "centre_eV": -10.02, "lower_mark_eV": -10.8, "upper_mark_eV": -5.0}, "Sb 5p": {"electrons_per_atom": 3.7, "centre_eV": -3.25, "lower_mark_eV": -6.2, "upper_mark_eV": -1.3}}, "states_at_the_fermi_level_per_eV_per_atom": 0.58, "mean_states_per_eV_per_atom_in_ranges_from_the_fermi_level": {"−1.5 to 0 eV": 0.37, "−0.3 to 0 eV": 0.49, "0 to 0.3 eV": 0.58, "0 to 1.5 eV": 0.56}, "shares_at_the_fermi_level_percent": {"La 5d": 64, "Sb 5p": 11, "La 4f": 6, "Au 5d": 5, "Sb 5s": 1, "the rest": 13}, "states_at_the_fermi_level_per_eV_per_atom_of_its_element": {"La 5d": 1.12, "La 4f": 0.098, "Au 5d": 0.092, "Sb 5s": 0.013, "Sb 5p": 0.19}}, "structure": {"cell": {"a": 4.582, "c": 4.42}, "sites": [["La", "1a", 0, 0, 0], ["Au", "1b", "1/3", "2/3", 0.3954], ["Sb", "1c", "2/3", "1/3", 0.5363]], "relaxed_in": "r²SCAN+rVV10", "starting_structure": "a calculated one from the Alexandria database"}, "ground_state": {"method": "r²SCAN+rVV10", "program": "our DFT code", "energy_above_hull_meV_per_atom": 66, "magnetic_order": "none"}, "notes_on_the_results": {"notes": ["Within 1.5 eV of the Fermi level the density of states, per eV and atom and averaged over about 0.1 eV, is highest (1.54) at the upper end of that range. Within 1.5 eV of the Fermi level it is lowest (0.092) at +0.85 eV.", "The remaining notes are on the crystal's structure and ground state.", "Another structure of this formula, a measured one (COD 4123309) in space group P6_3/mmc, lies 62 meV per atom below the crystal."]}, "run_times": {"this_property": ["Our DFT code, r²SCAN+rVV10 single point with density of states (3 atoms, 648 k-points, 4,335-point k-mesh for the density of states): 53 s on 4 vCPUs (Intel Xeon)."]}}